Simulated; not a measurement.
{"formula": "Ni3IrGa", "space_group": "P2_1/c", "property": "Bader charges", "method": {"name": "r²SCAN, with Bader's analysis of the density", "program": "our DFT code", "known_error": "In our tests on over 100 crystals, our DFT code's and VASP's mean charges of an element differed by 0.01 e in the median, and by about 0.3 e at most, in perchlorates, where our DFT code's match a calculation with all the electrons."}, "notes": ["A Bader charge is not an oxidation state: in a salt it's usually smaller, and in an alloy it also counts how the atoms share the space.", "Our own script averages the atoms' charges, and gives any maximum of the density on a bond between two like atoms of a non-metal or metalloid to those atoms.", "Electrons between the atoms, as in an electride, count as an atom's unless the density has a maximum there.", "The values leave out spin–orbit coupling.", "The remaining notes are on the crystal's structure and ground state.", "r²SCAN can give a metal moments that are too large, or that the real one lacks, and can choose the wrong order."], "structure": {"cell": {"a": 6.268, "b": 5.13, "c": 8.516, "beta": 119.22}, "sites": [["Ni", "4e", -0.0011, 0.1236, 0.2497], ["Ni", "4e", 0.1976, 0.6188, 0.0444], ["Ni", "4e", 0.3978, 0.1307, 0.851], ["Ir", "4e", 0.1987, 0.1254, 0.0487], ["Ga", "4e", 0.3883, 0.6384, 0.8417]], "relaxed_in": "r²SCAN", "starting_structure": "a calculated one from the Alexandria database"}, "values": {"mean_charges_e": {"Ni": 0.04, "Ir": -0.63, "Ga": 0.51}, "mean_basin_volumes_Å3": {"Ni": 10.7, "Ir": 16.4, "Ga": 11.1}}, "ground_state": {"method": "r²SCAN", "program": "our DFT code", "energy_above_hull_meV_per_atom": 56, "magnetic_order": "ferromagnetic"}, "run_times": {"this_property": ["Our DFT code, r²SCAN single point with Bader charges (20 atoms, 360 k-points, spin-polarised): 3.9 min on 16 vCPUs (Intel Xeon)."]}}